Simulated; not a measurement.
{"formula": "CsY(SeO4)2", "space_group": "P-3m1", "property": "relaxed structure and formation energy", "method": {"name": "r²SCAN", "program": "dft", "known_error": "On oxides and halides in our tests, it missed measured formation enthalpies by 0.07 eV per atom and volumes by 1% on average. Its competing phases and elements may have used any of our builds. Put on one zero, their energies agreed within 0.13 meV per atom in nine of ten, but about one magnetic run in fifty ended in another state."}, "notes": ["The hull is built from a list of measured and predicted phases of these elements, in the same method. Most of those were relaxed by a learned potential and then loosely by DFT, which in a few left the potential's cell as it was.", "In our tests the cohesive energies of 22 transition metals missed by 0.4 eV per atom on average, and a compound carries its elements' errors in proportion.", "A label such as O1 counts that element's sites, in the structure's order.", "The formation energy is relative to bcc Cs, hcp Y (ferromagnetic in r²SCAN, unlike the real metal; the moments lower that metal by about 40 meV per Y atom), trigonal Se and O₂ molecules.", "The gap in r²SCAN is typically 20 to 30% too narrow, by our tests."], "values": {"formation_energy_eV_per_atom": -1.696, "energy_above_hull_meV_per_atom": 9, "cohesive_energy_eV_per_atom": 4.41, "band_gap_eV": 4.89, "gap_is_direct": false, "least_direct_gap_eV": 4.95, "density_g_per_cm3": 3.47, "volume_Å3_per_atom": 20.24, "magnetic_order": "none", "dimensions_of_bonding": 3, "is_polar": false, "nearest_neighbours_Å": {"Se–O": 1.61, "Y–O": 2.23, "Cs–O": 3.38}, "neighbours": {"Cs": "12 O (6 at 3.38 and 6 at 3.42 Å)", "Y": "6 O at 2.23 Å [YO₆ octahedron, angles 86 to 94°]", "Se": "4 O (1 at 1.61 and 3 at 1.65 Å) [SeO₄ tetrahedron]", "O1": "1 Se at 1.61 Å and 3 Cs at 3.38 Å", "O2": "1 Se at 1.65 Å, 1 Y at 2.23 Å and 1 Cs at 3.42 Å"}, "lowest_mixture_of_other_formulas": [{"formula": "Y2(SeO4)3", "space_group": "Pbcn", "share_of_atoms": 0.708, "formation_energy_eV_per_atom": -1.723, "structure_is_from": "the Materials Project"}, {"formula": "Cs2SeO4", "space_group": "Pnma", "share_of_atoms": 0.292, "formation_energy_eV_per_atom": -1.561, "structure_is_from": "the Materials Project"}], "energy_above_that_mixture_meV_per_atom": -20}, "structure": {"cell": {"a": 5.701, "c": 8.629}, "sites": [["Cs", "1a", 0, 0, 0], ["Y", "1b", 0, 0, 0.5], ["Se", "2d", "1/3", "2/3", 0.2735], ["O", "2d", "1/3", "2/3", 0.0866], ["O", "6i", 0.1773, 0.8227, 0.3408]], "relaxed_in": "r²SCAN", "before_relaxation": {"source": "a calculated one from the Open Quantum Materials Database", "space_group": "P-3m1", "cell": {"a": 5.701, "c": 8.06}, "sites": [["Cs", "1a", 0, 0, 0], ["Y", "1b", 0, 0, 0.5], ["Se", "2d", "1/3", "2/3", 0.2553], ["O", "2d", "1/3", "2/3", 0.0519], ["O", "6i", 0.1759, 0.8241, 0.3296]]}}, "notes_on_the_results": {"notes": ["DFT reaches this structure both by itself and after a learned potential has taken the relaxation's first steps. No distortion of lower symmetry was looked for, except any that an order of spins or orbitals brings, so the crystal may be unstable against one.", "Through its 6 O, Y shares corners with 6 Se. Through its 4 O, Se shares corners with 3 Y. That count leaves out Cs.", "The crystal lies 9 meV per atom above another structure of this formula, one from Alexandria in space group P-3. That structure has a formation energy of −1.705 eV per atom and 19.2 Å³ per atom, and is listed with 12 atoms in its primitive cell. On its own mesh of k-points, that structure's gap is 5.0 eV in r²SCAN.", "No moments survive from a start with parallel spins.", "The band gap is indirect, from A to Γ. The least direct gap lies at Γ."]}, "run_times": {"relaxation_and_ground_state": ["The learned potential PET-MAD, first guess at the structure, which DFT may not use (12 atoms): 8 s on 4 vCPUs (Intel Xeon).", "r²SCAN single point, 3 runs (12 atoms): from 12 s (48 k-points, spin-polarised) to 15 s (240 k-points) on 4 vCPUs (Intel Xeon), summing to 39 s.", "r²SCAN relaxation, 3 runs (12 atoms): from 9 s (36 k-points, 2 steps) to 14 s (36 k-points, 6 steps) on 4 vCPUs (Intel Xeon), summing to 35 s.", "r²SCAN single point with band energies, 2 runs (12 atoms, 48 k-points): 5 s (bands at 6 k-points) and 11 s (bands at 39 k-points) on 4 vCPUs (Intel Xeon).", "Together these used 6.5 vCPU-minutes."]}}